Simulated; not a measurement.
{"formula": "Au2In2Se3S", "space_group": "C2", "property": "relaxed structure and formation energy", "method": {"name": "r²SCAN+rVV10", "program": "our DFT code"}, "notes": ["The values with spin–orbit coupling rest on a further run, with no atom moved. All the others leave it out. In our tests on six compounds, our DFT code and VASP differed by 0.01 eV per atom on average in the coupling's effect on the formation energy.", "The hull is built from a list of measured and predicted phases of these elements, in the same method. Most of those were relaxed by a learned potential and then loosely by DFT, which in a few left the potential's cell as it was.", "In our tests the cohesive energies of 22 transition metals missed by 0.4 eV per atom on average, and a compound carries its elements' errors in proportion.", "A label such as Se1 counts that element's sites, in the structure's order.", "The formation energy is relative to fcc Au, fcc In, trigonal Se and orthorhombic S₈.", "Our list of phases has no other structure of this formula, so none was compared.", "The gap in r²SCAN+rVV10 is typically 20 to 30% too narrow, by our tests.", "With spin–orbit coupling a gap in r²SCAN+rVV10 is usually too narrow, so it needn't be nearer the real one than the gap without."], "caution": "Some of these results are doubtful; see the notes after them.", "structure": {"cell": {"a": 12.524, "b": 6.088, "c": 6.197, "beta": 118.8}, "sites": [["Au", "4c", 0.1295, 0, 0.6977], ["In", "4c", 0.1294, 0.489, 0.3454], ["Se", "2a", 0, 0.2223, 0], ["Se", "4c", 0.269, 0.3067, 0.778], ["S", "2b", 0, 0.7012, 0.5]], "relaxed_in": "r²SCAN+rVV10", "before_relaxation": {"source": "a calculated one from the Open Quantum Materials Database", "space_group": "C2", "cell": {"a": 13.433, "b": 6.048, "c": 6.058, "beta": 116.15}, "sites": [["Au", "4c", 0.1177, 0, 0.8515], ["In", "4c", 0.1238, 0.5215, 0.3772], ["Se", "2a", 0, 0.2638, 0], ["Se", "4c", 0.2498, 0.2696, 0.7569], ["S", "2b", 0, 0.762, 0.5]]}}, "values": {"formation_energy_eV_per_atom": -0.397, "energy_above_hull_meV_per_atom": 67, "cohesive_energy_eV_per_atom": 3.41, "band_gap_eV": 1.55, "gap_is_direct": false, "least_direct_gap_eV": 1.65, "density_g_per_cm3": 7.16, "volume_Å3_per_atom": 25.88, "magnetic_order": "none", "formation_energy_with_spin_orbit_eV_per_atom": -0.385, "band_gap_with_spin_orbit_eV": 1.42, "least_direct_gap_with_spin_orbit_eV": 1.62, "dimensions_of_bonding": 3, "is_polar": true, "nearest_neighbours_Å": {"Au–S": 2.35, "Au–Se": 2.44, "In–Se": 2.55}, "neighbours": {"Au": "1 S at 2.35 Å, 3 Se (1 at 2.44, 1 at 3.09 and 1 at 3.30 Å), 1 Au at 2.98 Å and 1 In at 3.16 Å [AuSSe₃, with angles of 68 to 161°; 1 more Se at 3.91 Å]", "In": "3 Se (1 at 2.55, 1 at 2.62 and 1 at 2.64 Å), 1 S at 2.59 Å and 1 Au at 3.16 Å [InSe₃S tetrahedron, angles 93 to 115°]", "Se1": "2 In at 2.55 Å (101° apart) and 2 Au at 3.30 Å", "Se2": "2 Au at 2.44 and 3.09 Å and 2 In at 2.62 and 2.64 Å", "S": "2 Au at 2.35 Å (79° apart) and 2 In at 2.59 Å"}, "shortest_distances_of_other_pairs_Å": {"In–In": 3.93}, "lowest_mixture_of_other_formulas": [{"formula": "In2Se3", "space_group": "I4_1/amd", "share_of_atoms": 0.417, "formation_energy_eV_per_atom": -0.674, "structure_is_by_analogy": true}, {"formula": "AuSe", "space_group": "C2/m", "share_of_atoms": 0.25, "formation_energy_eV_per_atom": -0.088, "structure_is_from": "the Materials Project"}, {"formula": "In2S3", "space_group": "I4_1/amd", "share_of_atoms": 0.208, "formation_energy_eV_per_atom": -0.772, "structure_is_from": "the Materials Project"}, {"formula": "Au", "share_of_atoms": 0.125}], "energy_above_that_mixture_meV_per_atom": 67}, "notes_on_the_results": {"notes": ["DFT reaches this structure both by itself and after a learned potential has taken the relaxation's first steps. No distortion of lower symmetry was looked for, except any that an order of spins or orbitals brings, so the crystal may be unstable against one.", "The crystal's relaxation moved far from the starting structure.", "Through its 3 Se and 1 S, Au shares corners with 4 Au (Au–S/Se–Au 79 to 132°) and 8 In. Through its 3 Se and 1 S, In shares corners with 8 Au and 4 In (In–Se/S–In 101 to 120°).", "No moments survive from a start with parallel spins.", "The band gap is indirect, from a point near k = (0.65, 0.29, −0.38) to Γ. The least direct gap lies at Γ. Here k is in the reciprocal axes of the conventional cell."], "on_the_method": {"known_error": "On compounds with a large volume per atom in our tests, it missed measured formation enthalpies by 0.06 eV per atom and volumes by 1.7% on average. Its competing phases and elements may have used any of our builds. Put on one zero, their energies agreed within 0.13 meV per atom in nine of ten, but about one magnetic run in fifty ended in another state."}}, "run_times": {"relaxation_and_ground_state": ["The learned potential PET-MAD, first guess at the structure, which DFT may not use (8 atoms): 18 s on 4 vCPUs (AMD EPYC).", "Our DFT code, r²SCAN+rVV10 single point, 4 runs (8 atoms): from 12 s (32 k-points) to 25 s (50 k-points, spin-polarised) on 4 vCPUs (AMD EPYC), summing to 80 s.", "Our DFT code, r²SCAN+rVV10 relaxation, 3 runs (8 atoms): from 22 s (48 k-points, 4 steps) to 44 s (50 k-points, 9 steps) on 4 vCPUs (AMD EPYC), summing to 1.7 min.", "Our DFT code, r²SCAN+rVV10 single point with band energies (8 atoms, 48 k-points, bands at 107 k-points): 11 s on 16 vCPUs (AMD EPYC).", "Our DFT code, r²SCAN+rVV10 single point with band energies, 2 runs (8 atoms, 48 k-points): 15 s (bands at 15 k-points) and 18 s (bands at 35 k-points) on 4 vCPUs (AMD EPYC).", "Our DFT code, r²SCAN+rVV10+SOC single point with band energies, 2 runs (8 atoms, 32 k-points): 12 s (bands at 12 k-points) and 25 s (with a search for the band edges over many further k-points) on 16 vCPUs (AMD EPYC).", "Together these used 28 vCPU-minutes."]}}